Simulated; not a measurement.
{"formula": "KNaSmTaO5", "space_group": "P4/nmm", "property": "point defect", "of": {"defect": "Ta vacancy"}, "method": {"name": "r²SCAN supercell at one k-point, searched from several starting structures in PBEsol, corrected for its size, and set against HSE06's band edges", "program": "VASP 6.6.1, with our DFT code for the band edges and the permittivity, and pydefect 0.10.1 for the correction"}, "notes": ["Charges from +3 to −5 were calculated, in a supercell of 72 atoms whose images lie 11.4 Å apart. There, at one mean-value k-point, away from Γ, VASP relaxed 69 defect structures with PBEsol, and then, with r²SCAN, the best at each charge that the defect held. A relaxation stops, often at its first step in the second functional, once it is predicted to gain under 4 meV more in the first or 8 meV in the second, and that gain is counted. One that runs out of steps may have up to 50 meV left. The size correction (after Kumagai and Oba) uses a static permittivity of 12.2 to 12.8 by axis.", "Only the nearest neighbours are listed, so longer bonds may be left out.", "The remaining notes are on the crystal's structure and ground state.", "Sm is calculated as trivalent, with its 4f electrons held in the core, so their moment and levels are left out. Its PAW file is pslibrary's, regenerated with an added f projector that was set by agreement with VASP.", "Sm's empty 4f level may really lie below the conduction band, and narrow the gap.", "The gap in r²SCAN is usually too narrow, unless a real 4f level lies inside it.", "The ground state's values with spin–orbit coupling are our DFT code's without it, plus the changes that VASP finds in r²SCAN, since our DFT code can't add it with our PAW files that hold 4f electrons in the core."], "caution": "Some of these results are doubtful; see the notes after them.", "structure": {"origin_choice": 2, "cell": {"a": 5.691, "c": 8.226}, "sites": [["K", "2a", 0.75, 0.25, 0], ["Na", "2c", 0.25, 0.25, 0.2411], ["Sm", "2b", 0.75, 0.25, 0.5], ["Ta", "2c", 0.25, 0.25, 0.7407], ["O", "2c", 0.25, 0.25, 0.9649], ["O", "8j", 0.0187, 0.0187, 0.6693]], "relaxed_in": "r²SCAN", "starting_structure": "a calculated one from the Materials Project"}, "values": {"stable_charges": null, "transition_levels": null, "formation_energy_with_fermi_level_at_valence_band_top_eV": null, "formation_energy_with_fermi_level_in_mid_gap_eV": null}, "ground_state": {"method": "r²SCAN", "program": "our DFT code", "energy_above_hull_meV_per_atom": 0, "magnetic_order_without_4f_moments": "none"}, "notes_on_the_results": {"notes": ["The band edges are HSE06's, by our DFT code, 5.1 eV apart. Aligned by the mean electrostatic potential, HSE06's valence-band top lies 0.71 eV below r²SCAN's, and its conduction-band bottom 0.31 eV above r²SCAN's, whose gap is 4.05 eV with the supercell's settings. These values leave out spin–orbit coupling, which hardly changes the ground state's gap. The 4f electrons of Sm are held in the core, so any band edge, level or trapping that they would bring is left out. Unless it is said below, a deep level stays put while those edges move, so its depth changes by that edge's shift.", "The defect's levels aren't settled, since at a charge of +3, +1, −3 and −4 a run didn't finish or didn't settle.", "The study goes on without counting those runs of the defect, so none of the numbers below is settled. As the Fermi level rises through the gap, the defect's charge goes from +3 to +2, then 0, then −1, then −2, then −4, then −5. (+3/+2) lies 0.75 eV above the valence-band top and 4.32 eV below the conduction-band bottom. (+2/0) lies 1.56 eV above the valence-band top and 3.52 eV below the conduction-band bottom. It takes more than one electron at once (negative U), and there the charge +1 lies 0.28 eV higher. (0/−1) lies 2.12 eV above the valence-band top and 2.96 eV below the conduction-band bottom. (−1/−2) lies 2.30 eV above the valence-band top and 2.78 eV below the conduction-band bottom. (−2/−4) lies 3.11 eV above the valence-band top and 1.97 eV below the conduction-band bottom. It takes more than one electron at once, but there the charge −3 lies 0.01 eV higher, so near that a negative U isn't shown. (−4/−5) lies 4.03 eV above the valence-band top and 1.04 eV below the conduction-band bottom.", "At a charge of −5, its 5 nearest O (at first 1.84 to 1.95 Å away) move about 0.35 Å outwards. At a charge of −4, with one unpaired electron and 91% of the atoms' spin on one O, its 5 nearest O (at first 1.84 to 1.95 Å away) move about 0.3 Å outwards. At a charge of −2, with one unpaired electron and 94% of the atoms' spin on two O, one O atom nearby moves 2.4 Å, into the empty site, and then has 1 O at 1.38 Å, while one other O atom moves 1.6 Å away from the site. At a charge of −1, one O atom nearby moves 1.6 Å, and then has 2 O at 1.46 to 1.51 Å. At a charge of 0, with one unpaired electron and 95% of the atoms' spin on five O, one O atom nearby moves 1.6 Å, and then has 2 O at 1.40 Å.", "Formation energy, not settled: 4.60 eV with the Fermi level in mid-gap (1.38 eV at the valence-band top and −5.46 eV at the conduction-band bottom), under the conditions of growth that favour the defect most, with a chemical potential, counted from the element at 0 K, of −9.84 eV for Ta, in equilibrium with O₂ gas at 1000 K and 1 bar, solid K₃TaO₄ (structure by analogy), solid Na₃TaO₄ (structure by analogy) and solid K₂Na₂Sm₄Ta₂O₁₃ from the Materials Project. Under the conditions that favour it least, it costs 9.84 eV more. Where the energy is below zero, the defect would form until it had moved the Fermi level.", "At a charge of −1 the defect can capture an electron from the conduction-band bottom, which frees 2.78 eV. Its luminescence isn't settled, since its levels aren't, so these numbers are only for information. The atoms then rearrange, by 11.8 amu^½ Å in mass-weighted distance, and give 3.33 eV to phonons, which is more than that, so it gives off no light. Of that relaxation, 0.43 eV is the correction for the cell's size, mostly for the ions' polarisation beyond it. The motion and its forces are only those within the cell. An atom moves by 1.5 Å or more, so that distance is too long if a like site lies nearer. By the forces that set off that motion, the phonons' mean energy is 28 meV, and so the Huang–Rhys factor is 118. The two states' parabolas cross 0.02 eV up, which is the classical barrier to capture without light. Any error in HSE06's gap passes into these energies.", "At a charge of +3, +1, −3 and −4 at least one starting structure didn't settle, or rearranged the whole cell, and is left out. At a charge of −3 or above, the vacancy's holes can bond the anions around it in many ways. So further starting structures brought those anions together, or moved one towards the empty site. The most promising new structures, if any, were also relaxed in r²SCAN, and count where it finds them clearly lower. A still lower one isn't ruled out. At a charge of −5 the correction for the cell's size is 5.4 eV. It takes the charge as a point, and hasn't been tested here at so high a charge, so what rests on that state is less sure than usual."], "on_the_method": {"known_error": "This sort of defect wasn't checked systematically, but donors' levels deeper than 0.1 eV were 0.4 eV from measured ones on average, and anion vacancies' 0.6 eV; formation energies were 0.5 eV off for Schottky and Frenkel pairs, nearly all in halides, and a like calculation of neutral oxygen vacancies was 0.8 eV off."}}, "run_times": {"this_property": ["Our DFT code, r²SCAN single point (18 atoms, 36 k-points): 11 s on 4 vCPUs (Intel Xeon).", "Our DFT code, HSE06 single point (18 atoms, 32 k-points): 41 s on 16 vCPUs (Intel Xeon).", "Our DFT code, r²SCAN single point with band energies (18 atoms, 64 k-points, bands at 4 k-points): 17 s on 4 vCPUs (Intel Xeon).", "Our DFT code, r²SCAN DFPT Γ-point phonons, permittivity and Born charges with their ground state (18 atoms, 36 k-points): 3.5 min on 16 vCPUs (AMD EPYC).", "pydefect, finite-size charge corrections, 73 runs: 1 to 3 s each on 4 vCPUs, summing to 2.3 min.", "Its runs, timed or not, include those on the perfect crystal, and any on an element, but not those behind its hull of competing phases."]}}